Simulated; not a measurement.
{"material": "amorphous SiO₂/largely crystalline HfO₂ with an oxide layer of 75% Ge and 25% Sc", "family": "dipole layers between amorphous silica and largely crystalline hafnia", "design": {"dopant": "Ge", "codopant": "Sc", "share": 25}, "added_cations_1e14_per_cm2": {"Ge": 5.44, "Sc": 1.81}, "method": "Learned potentials made this structure. NEP89 quenched the two films, and PET-MAD relaxed them, and then, with every mass set to 25 u, melted the middle of the stack at 5000 K, held it at 3200 K for 4.5 ps, cooled it to 1400 K in 9 ps and then to 100 K, and relaxed it. r²SCAN at 500 eV (PAW, Γ point, dipole correction) then relaxed it for up to 12 steps, towards 0.12 eV/Å. Atoms tagged 0 stayed where the potentials put them, and those tagged 2 moved as one body. The undoped stacks' and crystalline oxides' values were calculated beforehand in the DFT code, with the same PAW files. A threshold shift is the vacuum step of a blank, which is the same stack with a layer of HfO₂, less this stack's.", "check_against_measurements": "This method missed its check: for six elements, differences between mean shifts were 0.32 V off, where 0.25 was allowed and predicting no change gives 0.44. That supports a large change's direction, and not its size. The other quantities are unchecked. No measured shift was compared for Ge. Measured with Sc alone, in other stacks: −0.05 V for a whole film of its oxide, with fixed charge taken out (Adachi et al., ECS Transactions 11(4), 157, 2007).", "limits": "There is no silicon channel, gate metal or fixed charge, and the layer was put at the interface by hand. The potentials have no explicit long-range electrostatics. PET-MAD's energies favour large dipoles more than r²SCAN's do, so it probably exaggerates differences between layers. The slab's free faces can set its gap. The melt's height is fixed by an assumed volume for each oxide, which the added thickness mostly repeats.", "note": "This is one small glass. Its step scatters from glass to glass by 0.6 to 1.2 V, depending on the layer, so only the mean of many is a prediction. A state's shares are as the DFT code divides it among the atoms, and another division would give other shares.", "zero_of_the_shifts": "The blank only adds HfO₂ to HfO₂, which should shift nothing, yet its vacuum step lies 0.26 ± 0.05 V from that of the stack with no layer, for an unknown cause. So the zero of these shifts is unsure by about that much, and those from the blank were mostly more negative than the measured ones. This layer's mean shift is negative from the blank and positive from the stack with no layer, so the calculation doesn't show which way it moves a threshold.", "threshold_shift_of_all_cells_V": {"mean": -0.176, "standard_error": 0.079, "cells": 125, "mean_from_the_stack_with_no_layer": 0.093}, "r2SCAN": {"vacuum_step_hafnia_less_silica_eV": -2.13, "slab_gap_eV": 3.542, "highest_filled_state_shares": {"Si": 0.0, "O": 0.95, "Hf": 0.02, "Ge": 0.01, "Sc": 0.02}, "lowest_empty_state_shares": {"Si": 0.01, "O": 0.56, "Hf": 0.16, "Ge": 0.26, "Sc": 0.02}, "threshold_shift_V": 0.347, "largest_force_left_eV_per_angstrom": 0.073, "dopants": {"Ge": {"effective_coordination_number": 4.06, "oxygen_bond_angstrom": 1.773, "share_of_its_oxygens_on_Si": 0.2, "share_of_its_oxygens_on_Hf": 0.55}, "Sc": {"effective_coordination_number": 4.7, "oxygen_bond_angstrom": 2.026, "share_of_its_oxygens_on_Si": 0.0, "share_of_its_oxygens_on_Hf": 0.9}}, "Si_O_Si_bridges": 45, "oxygens_on_one_Si": 6, "O_O_bonds": 0}, "structure_from_the_learned_potentials": {"cell_angstrom": [10.5, 10.5, 29.0], "elements": "Si Si Si O O Si O Si O O O O O Si O Si O Si O O O Si O O Si O O O O O Si Si Si O Si Si O Si O O O O Si O Si O O O O O Si Si O O O Si Si O O O Si O O Si O O O O O O O O O O Hf O Hf Hf Hf O O Hf O O O O O O Hf Hf O Hf Hf O O Hf Hf O O Hf Hf Hf O O O Hf O Hf O Hf Hf O O O O O Hf O O Hf O O O O O O O O O O Hf O O O O O Hf O O Hf O O O Hf O Ge Ge Sc O O O O O Ge O O Ge Ge Ge O O O O O Sc O O", "tags": "01111111100001010101110111110010001100111110011111000000000100001001011121112222112112211221212212122121211122121112112211112121121122212122222111111111111111111111111", "positions_angstrom": [[6.223, 4.49, 6.47], [6.102, 4.285, 9.541], [8.389, 2.556, 10.394], [4.103, 3.045, 12.154], [10.233, 9.944, 14.967], [1.372, 5.75, 10.517], [1.018, 4.989, 9.149], [0.876, 8.841, 14.889], [10.47, 6.113, 11.338], [4.187, 0.811, 5.82], [7.568, 8.087, 5.922], [6.368, 3.982, 7.998], [7.666, 4.291, 5.722], [5.172, 7.32, 12.406], [9.73, 7.758, 7.403], [4.527, 1.507, 11.924], [4.166, 2.169, 8.014], [7.428, 0.605, 12.17], [9.373, 4.705, 7.657], [8.558, 1.72, 11.767], [3.555, 0.538, 12.807], [2.919, 9.577, 12.53], [4.89, 8.663, 6.275], [1.797, 9.163, 13.606], [9.453, 7.496, 11.313], [6.759, 5.693, 9.798], [8.457, 7.431, 10.078], [7.168, 10.282, 10.77], [3.679, 10.112, 8.113], [10.27, 10.38, 7.13], [7.502, 0.15, 9.207], [9.988, 9.17, 8.144], [6.169, 7.696, 6.73], [6.127, 0.39, 8.295], [6.875, 7.264, 9.81], [3.943, 4.519, 11.502], [9.416, 6.224, 5.373], [9.2, 7.764, 5.868], [9.644, 3.499, 10.036], [2.373, 4.865, 11.386], [3.939, 8.344, 12.51], [10.486, 8.71, 11.104], [1.381, 8.681, 10.267], [8.571, 9.499, 8.821], [10.389, 3.931, 8.669], [6.003, 7.773, 11.082], [8.332, 1.532, 9.133], [6.92, 3.236, 10.45], [2.039, 7.199, 10.238], [7.921, 10.297, 13.473], [9.216, 4.729, 6.027], [3.746, 9.859, 6.493], [6.428, 7.874, 8.354], [5.076, 3.48, 5.865], [2.205, 9.547, 5.953], [0.645, 10.102, 5.797], [0.906, 2.618, 6.128], [0.977, 9.071, 8.764], [0.717, 1.18, 5.325], [4.558, 4.359, 9.997], [3.995, 2.358, 6.394], [5.842, 6.102, 6.432], [2.51, 2.918, 6.002], [4.596, 0.791, 8.776], [4.45, 1.04, 10.354], [0.59, 2.769, 7.748], [10.373, 3.712, 5.451], [2.334, 9.714, 11.017], [10.183, 8.895, 5.102], [5.938, 7.509, 13.83], [6.015, 1.307, 12.476], [4.695, 5.77, 12.232], [9.834, 4.544, 22.076], [8.357, 2.866, 19.468], [7.962, 3.572, 14.762], [2.883, 5.924, 18.266], [1.086, 0.409, 22.369], [6.334, 8.317, 23.466], [2.83, 3.071, 23.468], [6.334, 9.791, 22.077], [4.61, 0.871, 20.173], [9.822, 1.516, 19.726], [6.334, 1.819, 21.883], [1.126, 0.452, 20.258], [4.847, 9.083, 16.147], [4.582, 1.774, 23.841], [1.084, 1.779, 23.841], [4.232, 8.47, 19.265], [6.5, 1.808, 19.81], [9.834, 3.073, 23.468], [2.836, 9.794, 22.082], [9.884, 6.944, 19.652], [6.331, 3.069, 23.468], [6.501, 1.997, 15.057], [1.084, 7.027, 23.842], [9.837, 8.322, 23.47], [4.689, 9.921, 17.9], [2.834, 1.821, 21.883], [8.079, 5.966, 20.272], [4.584, 0.407, 22.368], [4.582, 5.656, 22.362], [6.396, 7.442, 19.732], [6.337, 7.067, 21.879], [3.255, 3.549, 19.118], [8.08, 1.774, 23.839], [1.095, 9.757, 17.999], [5.981, 3.663, 19.299], [1.378, 4.383, 18.298], [8.085, 7.024, 23.835], [1.083, 5.66, 22.365], [4.657, 4.92, 18.436], [1.08, 4.221, 23.895], [6.443, 9.087, 18.392], [1.12, 5.5, 16.48], [9.8, 5.44, 18.258], [4.583, 4.215, 23.889], [9.729, 5.656, 13.412], [7.958, 10.269, 16.469], [9.84, 1.823, 21.885], [2.835, 8.32, 23.468], [2.818, 0.345, 18.182], [4.794, 3.678, 16.699], [1.092, 8.256, 19.342], [7.515, 3.567, 16.918], [8.082, 4.217, 23.891], [6.367, 6.099, 18.327], [9.836, 9.794, 22.081], [1.114, 5.84, 20.241], [8.357, 8.24, 19.234], [6.333, 4.541, 22.076], [2.791, 7.153, 19.811], [8.024, 0.527, 20.287], [4.586, 7.022, 23.835], [2.833, 7.071, 21.881], [9.845, 7.073, 21.882], [0.812, 2.896, 19.598], [8.083, 5.656, 22.364], [0.216, 7.325, 14.794], [2.831, 4.543, 22.08], [8.084, 0.406, 22.368], [4.586, 9.464, 23.893], [8.083, 9.466, 23.894], [1.086, 9.469, 23.898], [2.687, 1.747, 19.748], [1.698, 8.976, 16.289], [10.156, 6.429, 16.329], [5.746, 7.678, 15.555], [7.861, 4.586, 18.647], [3.347, 4.441, 14.433], [4.612, 6.049, 20.25], [8.457, 4.29, 13.011], [1.572, 3.025, 16.96], [6.298, 4.67, 14.458], [8.742, 0.315, 14.961], [4.761, 6.304, 16.145], [9.181, 1.979, 14.926], [8.03, 8.774, 17.427], [4.797, 4.794, 15.192], [6.147, 2.47, 16.641], [5.795, 1.25, 17.86], [8.798, 7.365, 12.73], [7.36, 7.619, 16.241], [0.665, 4.407, 13.633], [10.052, 0.395, 18.095], [1.636, 3.942, 15.178], [9.794, 7.91, 17.324], [9.061, 5.376, 15.401]]}, "structure_after_r2SCAN": {"cell_angstrom": [10.5, 10.5, 29.0], "elements": "Si Si Si O O Si O Si O O O O O Si O Si O Si O O O Si O O Si O O O O O Si Si Si O Si Si O Si O O O O Si O Si O O O O O Si Si O O O Si Si O O O Si O O Si O O O O O O O O O O Hf O Hf Hf Hf O O Hf O O O O O O Hf Hf O Hf Hf O O Hf Hf O O Hf Hf Hf O O O Hf O Hf O Hf Hf O O O O O Hf O O Hf O O O O O O O O O O Hf O O O O O Hf O O Hf O O O Hf O Ge Ge Sc O O O O O Ge O O Ge Ge Ge O O O O O Sc O O", "tags": "01111111100001010101110111110010001100111110011111000000000100001001011121112222112112211221212212122121211122121112112211112121121122212122222111111111111111111111111", "positions_angstrom": [[6.223, 4.49, 6.47], [6.164, 4.287, 9.544], [8.418, 2.517, 10.392], [4.088, 3.006, 12.127], [10.093, 9.579, 14.799], [1.414, 5.729, 10.469], [1.045, 4.973, 9.109], [0.901, 8.7, 14.763], [10.498, 6.04, 11.287], [4.187, 0.811, 5.82], [7.568, 8.087, 5.922], [6.368, 3.982, 7.998], [7.666, 4.291, 5.722], [5.192, 7.237, 12.446], [9.73, 7.758, 7.403], [4.566, 1.484, 11.918], [4.166, 2.169, 8.014], [7.431, 0.557, 12.144], [9.373, 4.705, 7.657], [8.6, 1.626, 11.731], [3.644, 0.471, 12.798], [2.98, 9.531, 12.494], [4.89, 8.663, 6.275], [1.823, 9.177, 13.545], [9.484, 7.44, 11.352], [6.871, 5.677, 9.77], [8.465, 7.476, 10.135], [7.128, 10.256, 10.744], [3.679, 10.112, 8.113], [10.27, 10.38, 7.13], [7.495, 0.144, 9.192], [9.988, 9.17, 8.144], [6.169, 7.696, 6.73], [6.127, 0.39, 8.295], [6.896, 7.254, 9.811], [3.968, 4.485, 11.496], [9.416, 6.224, 5.373], [9.2, 7.764, 5.868], [9.669, 3.476, 10.044], [2.404, 4.848, 11.35], [3.965, 8.272, 12.534], [10.54, 8.637, 11.151], [1.402, 8.657, 10.256], [8.571, 9.499, 8.821], [10.389, 3.931, 8.669], [6.001, 7.678, 11.102], [8.333, 1.522, 9.117], [6.966, 3.232, 10.461], [2.064, 7.177, 10.193], [7.872, 10.193, 13.427], [9.216, 4.729, 6.027], [3.746, 9.859, 6.493], [6.428, 7.874, 8.354], [5.076, 3.48, 5.865], [2.205, 9.547, 5.953], [0.645, 10.102, 5.797], [0.906, 2.618, 6.128], [0.977, 9.071, 8.764], [0.717, 1.18, 5.325], [4.623, 4.388, 10.011], [3.995, 2.358, 6.394], [5.842, 6.102, 6.432], [2.51, 2.918, 6.002], [4.596, 0.791, 8.776], [4.471, 1.029, 10.354], [0.59, 2.769, 7.748], [10.373, 3.712, 5.451], [2.395, 9.67, 10.983], [10.183, 8.895, 5.102], [5.971, 7.403, 13.868], [6.065, 1.35, 12.467], [4.692, 5.687, 12.323], [9.956, 4.054, 22.234], [8.47, 2.331, 19.536], [8.083, 3.328, 14.825], [3.009, 5.414, 18.403], [1.207, -0.081, 22.528], [6.456, 7.827, 23.624], [2.952, 2.58, 23.627], [6.456, 9.301, 22.235], [4.739, 0.336, 20.29], [9.941, 1.008, 19.863], [6.455, 1.328, 22.042], [1.214, -0.046, 20.448], [4.915, 8.74, 16.352], [4.704, 1.284, 24.0], [1.206, 1.289, 24.0], [4.425, 7.948, 19.42], [6.64, 1.307, 19.95], [9.956, 2.582, 23.627], [2.957, 9.304, 22.241], [10.012, 6.393, 19.865], [6.453, 2.579, 23.626], [6.71, 1.592, 15.164], [1.206, 6.537, 24.0], [9.959, 7.831, 23.629], [4.825, 9.511, 18.127], [2.956, 1.331, 22.041], [8.16, 5.505, 20.441], [4.705, -0.083, 22.526], [4.703, 5.165, 22.52], [6.544, 6.971, 19.806], [6.459, 6.577, 22.038], [3.339, 2.982, 19.202], [8.202, 1.284, 23.998], [1.145, 9.231, 18.001], [6.129, 3.181, 19.543], [1.424, 3.945, 18.393], [8.207, 6.534, 23.993], [1.205, 5.17, 22.524], [4.753, 4.354, 18.686], [1.202, 3.731, 24.053], [6.626, 8.713, 18.552], [1.139, 5.224, 16.588], [9.945, 4.859, 18.6], [4.704, 3.725, 24.048], [9.773, 5.403, 13.287], [8.008, 9.912, 16.495], [9.962, 1.333, 22.043], [2.956, 7.829, 23.627], [2.878, -0.196, 18.353], [4.984, 3.321, 16.842], [1.204, 7.695, 19.331], [7.664, 3.218, 17.018], [8.204, 3.726, 24.049], [6.429, 5.611, 18.443], [9.958, 9.304, 22.24], [1.278, 5.362, 20.43], [8.528, 7.608, 19.15], [6.455, 4.051, 22.235], [2.923, 6.662, 19.937], [8.155, 0.022, 20.457], [4.707, 6.532, 23.993], [2.954, 6.58, 22.04], [9.966, 6.583, 22.041], [0.936, 2.37, 19.666], [8.204, 5.166, 22.522], [0.471, 7.092, 14.623], [2.952, 4.053, 22.238], [8.205, -0.085, 22.527], [4.708, 8.974, 24.052], [8.204, 8.976, 24.052], [1.208, 8.979, 24.057], [2.771, 1.214, 19.896], [1.697, 8.829, 16.176], [10.356, 6.272, 16.101], [5.772, 7.387, 15.601], [7.993, 4.116, 18.806], [3.416, 3.946, 14.641], [4.701, 5.528, 20.422], [8.512, 4.005, 13.037], [1.546, 2.695, 16.976], [6.353, 4.278, 14.559], [8.68, 0.084, 14.965], [4.765, 6.018, 16.092], [9.295, 1.714, 14.969], [8.139, 8.386, 17.43], [4.864, 4.432, 15.333], [6.322, 2.081, 16.742], [5.919, 0.876, 17.979], [8.852, 7.187, 12.766], [7.371, 7.244, 16.308], [0.772, 4.264, 13.627], [10.132, -0.123, 18.24], [1.615, 3.648, 15.216], [9.915, 7.648, 17.142], [9.18, 5.18, 15.338]]}, "run_times": ["melt and quench of 2 cells with the learned potential PET-MAD, 64 runs (167 atoms): 2,068 to 11,118 s each on 4 vCPUs (AMD EPYC, Intel Xeon).", "r²SCAN relaxation, 128 runs (167 atoms): 99 to 1,210 s each on 16 vCPUs (AMD EPYC, Intel Xeon).", "HSE06 single point, 4 runs (167 atoms): 429 to 736 s each on 16 vCPUs (AMD EPYC)."]}